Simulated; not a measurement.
{"formula": "LaAgAuAl2", "space_group": "I-4m2", "property": "Mössbauer parameters", "of": {"nucleus": "197Au"}, "method": {"name": "r²SCAN", "program": "dft", "known_error": "Those of linear gold(I) were 11 to 38% too small, and those of square-planar gold(III) up to 1.9 mm/s off, most of all where the measured one is near zero."}, "notes": ["Spin–orbit coupling is left out, which can move the gradients at and beside Au. In our tests it moved some heavy elements' by next to nothing, and Bi's in Bi₂Se₃ by over half.", "The line was fitted to shifts from −1.47 to +2.45 mm/s, so one outside that range may be further off."], "values": {"sites": {"Au": {"isomer_shift_mm_per_s": null, "quadrupole_splitting_mm_per_s": -0.37, "Vzz_1e21_V_per_m2": -3.48, "asymmetry": 0, "Vzz_axis": "along c"}}}, "structure": {"cell": {"a": 4.518, "c": 10.412}, "sites": [["La", "2a", 0, 0, 0], ["Ag", "2c", 0, 0.5, 0.25], ["Au", "2d", 0, 0.5, 0.75], ["Al", "4e", 0, 0, 0.3753]], "relaxed_in": "r²SCAN", "starting_structure": "a calculated one from the Alexandria database"}, "ground_state": {"method": "r²SCAN", "program": "dft", "energy_above_hull_meV_per_atom": 69, "magnetic_order": "none"}, "notes_on_the_results": {"notes": ["The parameters are for atoms at rest. Velocities are for the γ ray of 77.3 keV. The splitting has the sign of eQVzz, for the ground level's tabulated quadrupole moment Q of +547 mb (Stone, IAEA, INDC(NDS)-0833, 2021).", "At Au the isomer shift comes out as +4.21 mm/s.", "At Au, a coarser mesh of k-points changes the quadrupole splitting by 0.02 mm/s.", "By Löwdin's projections in the DFT code, Au's d orbitals hold 9.59 electrons, and dxy + dx²−y² − (dxz + dyz)/2 − dz² is +0.01, with z along the axis of Vzz. These counts move charge from anions to cations, so they compare only between sites with like neighbours, and to about 0.03 electron. A positive imbalance makes Vzz more positive, but uneven p orbitals, which aren't counted, often outweigh it.", "The isomer shift is against a source in Pt, from the density at the nucleus by a straight line that is fitted to the measured shifts of 12 sites. It misses those by nearly a fifth of their range, so the shift isn't given as a value."]}, "run_times": {"this_property": ["r²SCAN single point with electric field gradients (5 atoms, 3,888 k-points): 76 s on 4 vCPUs (Intel Xeon).", "r²SCAN single point with electric field gradients on a coarser k-mesh as a check (5 atoms, 1,728 k-points): 29 s on 4 vCPUs (Intel Xeon).", "r²SCAN single point (5 atoms, 864 k-points): 17 s on 4 vCPUs (AMD EPYC).", "Together these used 8.1 vCPU-minutes."]}}